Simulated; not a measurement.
{"formula": "NiPd4", "space_group": "R-3m", "property": "optical response and colour of a metal", "method": {"name": "r²SCAN", "program": "dft", "known_error": "In our tests on 21 metals, its reflectance near 633 nm missed the measured one by 4 percentage points in the median, but by 19 to 28 in copper, TiN and AuAl₂, and in an earlier test by 38 in VN."}, "notes": ["The spectrum is that of independent particles, without local fields or spin–orbit coupling. The free electrons' damping isn't calculated, but taken as 0.1 eV. The transitions between bands are smeared by 0.1 eV, and their lifetimes, which would smooth peaks and dips, are left out.", "A reflectance is a flat surface's at normal incidence, and the colour is that of its mirror reflection in daylight. They and ε are means over polarisations. The film is free-standing and has that mean ε, and the sunlight is AM1.5G. The sphere is far smaller than the wavelength, and a value for a range is a mean over photon energy.", "These are the figures of the magnetic order that is given, and can change much with that order. The plasma energy and colour can be far off if the moments are false.", "The lowest plasmon is taken as the first energy at which ε₁ rises through zero with an ε₂ under 2, or under 5 if that zero is sharp. The strongest peak of energy loss can lie far higher.", "The remaining notes are on the crystal's structure and ground state.", "r²SCAN can give a metal moments that are too large, or that the real one lacks, and can choose the wrong order."], "caution": "The crystal's structure or ground state is in some doubt; see the notes after the results.", "values": {"unscreened_plasma_energy_of_free_electrons_eV": 6.26, "least_unscreened_plasma_energy_over_polarisations_eV": 4.91, "polarisation_of_plasmon_and_onset": "across c", "lowest_plasmon_eV": 7.79, "interband_onset_eV": null, "reflectance_percent": {"450 nm": 65, "550 nm": 68, "633 nm": 71, "650 nm": 72}, "permittivity_at_633_nm": {"ε1": -15, "ε2": 20}, "interband_ε2": {"0.5 eV": 83, "0.75 eV": 67, "1 eV": 50, "1.25 eV": 36, "1.5 eV": 28, "2 eV": 19, "3 eV": 11, "5 eV": 5.0}, "plasmonic_quality_−ε1/ε2_at_633_nm": 0.76, "colour_CIELAB": {"L*": 86, "a*": 1, "b*": 3, "C*": 3}, "sunlight_absorbed_by_an_opaque_piece_percent": 27, "daylight_through_a_10_nm_film_percent": 22, "width_of_hyperbolic_range_eV": 0.0, "absorption_of_a_small_sphere_in_water_um2_per_um3": {"400 to 700 nm": 15, "700 to 1350 nm": 3.1}, "mean_interband_ε2_from_800_to_2500_nm": 51}, "structure": {"cell": {"a": 2.738, "c": 32.962}, "sites": [["Ni", "3a", 0, 0, 0], ["Pd", "6c", 0, 0, 0.2015], ["Pd", "6c", 0, 0, 0.395]], "relaxed_in": "r²SCAN", "starting_structure": "a calculated one from the Alexandria database"}, "ground_state": {"method": "r²SCAN", "program": "dft", "energy_above_hull_meV_per_atom": 7, "magnetic_order": "ferromagnetic", "kind_of_order_is_decided_in_this_method": false}, "notes_on_the_results": {"notes": ["The free electrons' plasma energy is 6.26 eV (6.8 across c and 4.9 along c). The plasmon is given for light polarised across c, where the crystal conducts best. With the transitions between bands, the lowest plasmon lies at 7.79 eV, where that polarisation's ε₁ rises through zero and ε₂, with the free electrons' part, is 1.9. By axis, the lowest plasmons are: 7.79 eV across c and 7.92 eV along c.", "For light polarised across c, the ε₂ of the transitions between bands is already over 1 at 0.3 eV, the lowest energy that is looked at, so no onset is given. A clear window, in which it stays under 1 just above the plasmon, is looked for only where the plasmon lies under 5 eV.", "The absorption of a small sphere of it in water has no strong, clear peak between 0.5 and 5 eV, but rises to 103 μm² per μm³ by 5 eV. The sphere's plasmon needs ε₁ near −3.5 and a small ε₂.", "From 7.80 eV to 7.92 eV, ε₁ is negative for one polarisation and positive for another. But to count as hyperbolic it has to be larger in size than ε₂ in both, and no such range is 0.05 eV wide. Within that stretch it comes nearest at 7.87 eV, where ε is 0.06 + 1.9i across c and −0.06 + 1.8i along c.", "The remaining notes are on the crystal's structure and ground state.", "Another structure of this formula, one from Alexandria in space group I4/mmm, lies 5 meV per atom below the crystal.", "The magnetic order is undecided, since the lowest states are too close to rank with confidence."]}, "run_times": {"this_property": ["r²SCAN single point with independent-particle optics (5 atoms, 1,600 k-points, 48 empty bands, spin-polarised): 33 min on 4 vCPUs (AMD EPYC)."]}}